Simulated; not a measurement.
{"formula": "Tl3GdS3", "space_group": "P2_1/m", "property": "electric field gradients and quadrupole couplings", "method": {"name": "r²SCAN+rVV10", "program": "dft", "known_error": "In our tests on 74 crystals, none a known magnet or with a U, 83 quadrupole couplings lay typically 10% from the measured ones, but small ones can be far off, and in four salts with nearly degenerate d orbitals Fe's Mössbauer splittings were mostly 1.6 to 3 times too large."}, "notes": ["The gradients are for atoms at rest. Vzz is the tensor's principal value of largest size. A coupling is the size of eQVzz/h, for the isotope's tabulated quadrupole moment Q (Stone, IAEA, INDC(NDS)-0833, 2021). A site's number counts its element's sites in the structure's order.", "Spin–orbit coupling is left out, which can move the gradients at and beside Tl and Gd. In our tests it moved some heavy elements' by next to nothing, and Bi's in Bi₂Se₃ by over half.", "The gradient at Gd is less sure than the known error says: in our tests on three metals, Gd's was 0.4 to 1.6 times the measured one.", "We haven't compared a gradient at Tl1, Tl2 and Tl3 with measurement, so the known error doesn't cover it.", "The gradients are those of the magnetic state, whose order, uneven filling of the orbitals or slight distortion can give a site a gradient or an asymmetry that the structure's symmetry forbids. Where it makes a site's atoms differ, the largest is given. An NQR line leaves out the hyperfine field of that order, which would split it.", "The remaining notes are on the crystal's structure and ground state.", "The gap in r²SCAN+rVV10 is typically 20 to 30% too narrow, by our tests.", "With spin–orbit coupling a gap in r²SCAN+rVV10 is usually too narrow, so it needn't be nearer the real one than the gap without.", "r²SCAN+rVV10 can choose the wrong magnetic order, or give one to a crystal that really has none."], "caution": "The crystal's structure or ground state is in some doubt; see the notes after the results.", "values": {"sites": {"Tl1": {"Vzz_1e21_V_per_m2": -7.79, "asymmetry": 0.78}, "Tl2": {"Vzz_1e21_V_per_m2": -12.0, "asymmetry": 0.24}, "Tl3": {"Vzz_1e21_V_per_m2": -10.5, "asymmetry": 0.27}, "Gd": {"Vzz_1e21_V_per_m2": 3.02, "asymmetry": 0.28, "isotope": "155Gd", "quadrupole_coupling_size_MHz": 92.9, "highest_NQR_line_MHz": 47.0}, "S1": {"Vzz_1e21_V_per_m2": 5.53, "asymmetry": 0.09, "Vzz_axis": "along c (towards a neighbouring Tl)", "isotope": "33S", "quadrupole_coupling_size_MHz": 9.27, "highest_NQR_line_MHz": 4.64}, "S2": {"Vzz_1e21_V_per_m2": -6.04, "asymmetry": 0.05, "Vzz_axis": "along c (towards a neighbouring Gd)", "isotope": "33S", "quadrupole_coupling_size_MHz": 10.1, "highest_NQR_line_MHz": 5.07}, "S3": {"Vzz_1e21_V_per_m2": 0.9, "asymmetry": 0.12, "Vzz_axis": "at 60° to its shortest bond (to Gd)", "isotope": "33S", "quadrupole_coupling_size_MHz": 1.51, "highest_NQR_line_MHz": 0.759}}}, "structure": {"cell": {"a": 8.569, "b": 4.047, "c": 11.698, "beta": 96.43}, "sites": [["Tl", "2e", 0.1062, 0.25, 0.3525], ["Tl", "2e", 0.1755, 0.25, 0.856], ["Tl", "2e", 0.6637, 0.25, 0.8829], ["Gd", "2e", 0.6121, 0.25, 0.3831], ["S", "2e", 0.1678, 0.25, 0.6035], ["S", "2e", 0.5815, 0.25, 0.1473], ["S", "2e", 0.6101, 0.25, 0.6191]], "relaxed_in": "r²SCAN+rVV10", "starting_structure": "a guess, made by putting other elements into another crystal's structure, and relaxing or resizing it with learned potentials"}, "ground_state": {"method": "r²SCAN+rVV10", "program": "dft", "energy_above_hull_meV_per_atom": 0, "magnetic_order": "antiferromagnetic"}, "notes_on_the_results": {"notes": ["By Löwdin's projections, S1's p orbital along the axis of Vzz holds 1.48 electrons, and the two across it 1.61 each on average; S2's p orbital along the axis of Vzz holds 1.65 electrons, and the two across it 1.50 each on average; S3's p orbital along the axis of Vzz holds 1.56 electrons, and the two across it 1.58 each on average. These counts move charge from anions to cations, so they compare only between sites with like neighbours, and to about 0.03 electron. In our tests an imbalance of under 0.2 electron followed the gradient poorly.", "The remaining notes are on the crystal's structure and ground state.", "The ground state's band edges weren't searched for again with spin–orbit coupling, so its gap with that may be too wide."]}, "run_times": {"this_property": ["r²SCAN+rVV10 single point with electric field gradients (28 atoms, 60 k-points, spin-polarised): 3.0 min on 16 vCPUs (Intel Xeon).", "r²SCAN+rVV10 single point (28 atoms, 60 k-points, spin-polarised): 3.1 min on 16 vCPUs (Intel Xeon).", "Together these used 98 vCPU-minutes."]}}